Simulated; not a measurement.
{"formula": "LaAuAl", "space_group": "Pnma", "property": "orbital make-up of the electronic states", "method": {"name": "r²SCAN, with Löwdin's projections of the states", "program": "our DFT code", "known_error": "In our tests on 61 crystals, our DFT code and VASP agreed within 0.05 eV on a centre and 1 point on a share nine times in ten, but another choice of orbitals often changes a share by 10 to 60% of itself, and typically moves a centre by 0.1 eV, or by 0.3 for an early metal's d and 0.7 for a metal's p."}, "notes": ["Our DFT code projects the states on free atoms' orbitals, made orthogonal by Löwdin's method, and our own script averages over energy, so counts and shares are approximate.", "A shell's centre is the mean energy of the middle 80% of its filled states, over all its element's atoms, and its marks are the means around their 10% and 90% points. Its count includes its share of the bonds, so a formally empty shell has one too.", "Energies are from the Fermi level, and states are counted down to −12 eV, or −17 for La 5d and Al 3p. A shell may have gaps between its marks, so its centre is a mean and needn't be a level. Weight in a distant band can pull a mark far out, and the centre too.", "Densities of states are of both spins, and are converged to about 5%, except beside narrow peaks and in dips. Those at the Fermi level are averaged over about 0.1 eV, so beside a steep edge they take in its tail.", "The rest of the states lies in shells that aren't named, such as most elements' outer s, or in no orbital, as between the atoms. Most metals' empty p shells aren't projected on, so their neighbours' counts and shares take in part of that weight.", "The d shell of La is wide enough to take in part of the neighbours' states, so its weight in the filled states and at the Fermi level can be too high.", "The f shell of La is empty in the free atom, so its count is mixed in from other states, and its weight in the filled states and at the Fermi level depends much on the projection.", "These states are calculated without spin–orbit coupling, which would split Au 5d.", "The remaining notes are on the crystal's structure and ground state.", "A real form can lie above another if it is made at high pressure or temperature. DFT can also misrank two forms, as r²SCAN puts rutile above anatase, and hcp Co above bcc."], "values": {"filled_shells": {"La 5d": {"electrons_per_atom": 2.3, "centre_eV": -2.28, "lower_mark_eV": -6.0, "upper_mark_eV": -0.2}, "La 4f": {"electrons_per_atom": 0.2, "centre_eV": -1.82, "lower_mark_eV": -5.3, "upper_mark_eV": -0.1}, "Au 5d": {"electrons_per_atom": 9.5, "centre_eV": -5.12, "lower_mark_eV": -5.8, "upper_mark_eV": -4.3}, "Al 3p": {"electrons_per_atom": 2.3, "centre_eV": -2.29, "lower_mark_eV": -5.7, "upper_mark_eV": -0.3}}, "states_at_the_fermi_level_per_eV_per_atom": 0.82, "mean_states_per_eV_per_atom_in_ranges_from_the_fermi_level": {"−1.5 to 0 eV": 0.65, "−0.3 to 0 eV": 0.81, "0 to 0.3 eV": 0.63, "0 to 1.5 eV": 0.66}, "shares_at_the_fermi_level_percent": {"La 5d": 44, "Al 3p": 34, "La 4f": 5, "Au 5d": 5, "the rest": 12}, "states_at_the_fermi_level_per_eV_per_atom_of_its_element": {"La 5d": 1.08, "La 4f": 0.13, "Au 5d": 0.12, "Al 3p": 0.83}}, "structure": {"cell": {"a": 7.728, "b": 4.668, "c": 7.704}, "sites": [["La", "4c", 0.0134, 0.25, 0.1904], ["Au", "4c", 0.3063, 0.25, 0.9079], ["Al", "4c", 0.1705, 0.25, 0.583]], "relaxed_in": "r²SCAN", "starting_structure": "a calculated one from the Materials Project"}, "ground_state": {"method": "r²SCAN", "program": "our DFT code", "energy_above_hull_meV_per_atom": 23, "magnetic_order": "none"}, "notes_on_the_results": {"notes": ["Within 1.5 eV of the Fermi level the density of states, per eV and atom and averaged over about 0.1 eV, is highest (1.12) at +0.90 eV. It stays above half of that from +0.73 to +1.43 eV. Within 1.5 eV of the Fermi level it is lowest (0.26) at +0.55 eV.", "The remaining notes are on the crystal's structure and ground state.", "The crystal lies 23 meV per atom above another structure of this formula, one from OQMD in space group Imm2."]}, "run_times": {"this_property": ["Our DFT code, r²SCAN single point with density of states (12 atoms, 200 k-points, 1,134-point k-mesh for the density of states): 27 s on 16 vCPUs (AMD EPYC)."]}}